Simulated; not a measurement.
{"formula": "Fe4Ni7Cu", "space_group": "P-1", "property": "magnetic ground state among collinear orders", "method": {"name": "r²SCAN", "program": "dft", "known_error": "On metals of V to Ni other than oxides and halides in our tests, it told rightly whether a magnet has a net moment or is an antiferromagnet in 82 of 96, made strong magnets' net moments 14% too large on average, and gave moments to 13 of 22 that have no magnetic order. Its competing phases and elements may have used any of our builds. Put on one zero, their energies agreed within 0.13 meV per atom in nine of ten, but about one magnetic run in fifty ended in another state."}, "notes": ["The moments are spins alone, and a site's is that within a sphere whose radius is about 0.4 of its atom's shortest bond.", "A label such as Fe1 counts that element's sites, in the structure's order.", "Moments that are too large can reverse the polarisation's sign, as they do in iron.", "r²SCAN puts the magnetic metals Cr, Fe and Co too low in energy beside many of their compounds, so one that has been made can seem unstable, most of all where that element is among its competing phases.", "In our tests r²SCAN made most magnetic metals' net moments too large, a few by over half. A weak moment can be several times too large, and even a large one may not be real."], "caution": "Some of these results are doubtful; see the notes after them.", "values": {"magnetic_order": "ferromagnetic", "kind_of_order_is_decided_in_this_method": true, "net_moment_μB_per_formula_unit": 16.51, "magnetisation_T": 1.45, "site_moments_μB": {"Fe1": 3.03, "Fe2": 3.0, "Ni1": 0.78, "Ni2": 0.76, "Ni3": 0.76, "Ni4": 0.73, "Cu": 0.06}, "spin_polarisation_at_fermi_level_percent": -60, "list_of_orders": [{"order": "parallel spins", "energy_meV_per_magnetic_atom": 0}, {"order": "spins opposed in none of the Fe2–Fe2 pairs at 2.51 Å, none of the Fe1–Fe2 pairs at 2.53 Å, none at 2.55 Å, none of the Fe1–Fe1 pairs at 2.56 Å and 1/3 of the Fe1–Fe2 pairs at 4.28 Å", "energy_meV_per_magnetic_atom": 39}, {"order": "spins opposed in all of the Fe2–Fe2 pairs at 2.51 Å, none of the Fe1–Fe2 pairs at 2.53 Å, none at 2.55 Å, none of the Fe1–Fe1 pairs at 2.56 Å and 2/3 of the Fe1–Fe2 pairs at 4.28 Å", "energy_meV_per_magnetic_atom": 66}]}, "structure": {"cell": {"a": 4.368, "b": 4.98, "c": 6.569, "alpha": 78.55, "beta": 71.9, "gamma": 89.77}, "sites": [["Fe", "2i", 0.1791, 0.9243, 0.3287], ["Fe", "2i", 0.3237, 0.3383, 0.6669], ["Ni", "1a", 0, 0, 0], ["Ni", "2i", 0.1691, 0.4162, 0.3377], ["Ni", "2i", 0.3294, 0.8364, 0.6641], ["Ni", "2i", 0.4996, 0.2505, 0.9965], ["Cu", "1c", 0, 0.5, 0]], "relaxed_in": "r²SCAN", "starting_structure": "a calculated one from the Alexandria database"}, "ground_state": {"method": "r²SCAN", "program": "dft", "energy_above_hull_meV_per_atom": 78}, "notes_on_the_results": {"notes": ["By their coarse meshes of k-points, the list's energies can be several meV off.", "The polarisation is averaged over about 0.1 eV, and is negative since it favours the minority spin.", "This is the lowest state found from 36 collinear starts. The list's distances and energies, per Fe or Ni atom, are from rougher runs with fewer k-points, on the structure relaxed from parallel spins. With the two compared states relaxed and with the full k-points, the best other state lies 38 meV per Fe or Ni atom higher. The list leaves out further states, from +73 up."]}}